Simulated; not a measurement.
{"formula": "Ag2SnSe2S", "space_group": "Cmc2_1", "property": "self-trapping of a carrier as a small polaron", "of": {"carrier": "hole"}, "method": {"name": "r²SCAN+rVV10 supercell at one k-point, searched from several distortions in PBEsol, with the carrier's self-interaction avoided by taking its energy from an orbital of the distorted, neutral cell and its forces from a run with a twentieth of it", "program": "VASP 6.6.1, with our DFT code for the permittivities", "known_error": "In 34 cases in oxides and halides, of which only three were free holes, it agreed with measurement on whether a carrier traps itself."}, "notes": ["A starting distortion around a single atom was calculated for Se, Ag and S, and for no other element.", "The values leave out spin–orbit coupling.", "The remaining notes are on the crystal's structure and ground state.", "r²SCAN+rVV10 puts Cu's and Ag's filled d levels too high, so such a compound's gap is typically 0.6 to 1.1 eV too narrow, and can close."], "values": {"trapping_energy_eV": 0.0}, "structure": {"cell": {"a": 12.493, "b": 7.324, "c": 6.826}, "sites": [["Ag", "8b", 0.1465, 0.1598, 0], ["Sn", "4a", 0, 0.3315, 0.4779], ["Se", "8b", 0.1699, 0.178, 0.3801], ["S", "4a", 0, 0.3517, 0.8466]], "relaxed_in": "r²SCAN+rVV10", "starting_structure": "a calculated one from the Alexandria database"}, "ground_state": {"method": "r²SCAN+rVV10", "program": "our DFT code", "energy_above_hull_meV_per_atom": 39, "magnetic_order": "none"}, "notes_on_the_results": {"notes": ["The supercell has 48 atoms, and its images lie 10.0 Å apart. In that cell, at one mean-value k-point, away from Γ, VASP relaxed five starting distortions with PBEsol, in which none bound the hole, and then the likeliest of them with r²SCAN+rVV10. In r²SCAN+rVV10, at that k-point, the undistorted cell's highest filled orbital is 49% on Se and 46% on Ag, counting only what lies within spheres about the atoms.", "No self-trapped hole was found. From the likeliest starting structure it spread too far to count as localised in both functionals, even when the forces that it exerts on the atoms were artificially increased. So the trapping energy is given as 0. A large polaron, wider than the cell, isn't ruled out."]}, "run_times": {"this_property": ["Our DFT code, r²SCAN single point, 2 runs (12 atoms): 26 s (36 k-points) and 39 s (120 k-points) on 4 vCPUs (Intel Xeon).", "Our DFT code, r²SCAN single point with band energies (12 atoms, 72 k-points, bands at 84 k-points): 13 s on 16 vCPUs (AMD EPYC).", "Our DFT code, r²SCAN single point with band energies (12 atoms, 72 k-points, bands at 8 k-points): 36 s on 4 vCPUs (Intel Xeon Platinum 8488C).", "Our DFT code, r²SCAN DFPT permittivity and Born charges with their ground state (12 atoms, 36 k-points): 4.1 min on 16 vCPUs (AMD EPYC).", "Our DFT code, r²SCAN DFPT Γ-point phonons with their ground state (12 atoms, 36 k-points): 16 min on 16 vCPUs (AMD EPYC)."]}}